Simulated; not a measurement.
{"material": "Pm-3m VRh₃(100) on P6/mmm VB₂(10-12)", "family": "joints between two conductors", "design": {"substrate": "VB2", "film": "VRh3", "fit": 1}, "method": "One abrupt interface between two stoichiometric slabs in vacuum, at 0 K, with the film strained to the substrate. Indices are on the axes of each space group's standard setting. Each crystal was relaxed beforehand in r²SCAN+rVV10 in VASP. The learned potential PET-MAD ranked its faces and endings, and with D3 chose the arrangement, and but for magnetic metals and some other magnets set the film's thinning and inner displacements and each slab's far face, which DFT holds as they are. r²SCAN+rVV10 in our DFT code (PAW, 480 eV, dipole correction) relaxed up to 6 Å on each side of the interface, and the same atoms of each slab alone, for up to three pairs of endings. The values are those of the pair with the highest work of separation less the cost of its two cuts, which is the potential's less what the bare slabs gain in DFT.", "check_against_measurements": {"summary": "The works were compared with published values for 30 pairs. The 6 pairs of solid elements, whose values rest on estimated surface energies, were 0.27 J/m² off (root mean square), but the 24 of a metal on a carbide, nitride or boride, mostly measured as liquid drops and then raised by 28% (the median by which the solid metals' calculated surface energies exceed their liquids' measured surface tensions), were 1.3 J/m² too high on average, and their differences hardly beat predicting none (1.15 against 1.26 J/m²). The work functions of 41 faces, nearly all of elements, were 0.31 eV off, and 0.11 eV too low on average. Works between other compounds, and the distance, are unchecked. About a fifth of the library was added after this comparison: most of its magnets, ordered alloys and semimetals, every crystal of over 24 atoms, and those with Pr, Nd or a noble gas.", "properties": {"work of separation": {"bar": "missed, with an error in a change of 1.18 J/m², against a bar of 0.45 and 1.44 for predicting no change", "least_change_taken_as_resolved": "1.45 J/m²"}, "contact potential": {"bar": "missed, with an error in a change of 0.41 eV, against a bar of 0.30 and 0.82 for predicting no change", "least_change_taken_as_resolved": "0.45 eV"}}}, "warnings": ["Nothing tests how far the two crystals would react in time, or whether this interface could be grown. Other faces, endings or oxygen contents can give very different values."], "substrate": {"formula": "VB2", "space_group": "P6/mmm", "lattice_lengths_A": [2.986, 2.986, 3.008], "face": "(10-12)", "cells_in_the_ending": 1, "outer_planes_before_relaxing": "V, B at 0.4 Å, B at 0.9 Å, V at 1.3 Å", "on_the_relaxed_bare_face": "each element's outermost atom lies at a depth of 0.0 Å for V and 0.3 Å for B", "bare_work_function_eV": 3.84}, "film": {"formula": "VRh3", "space_group": "Pm-3m", "lattice_lengths_A": [3.769, 3.769, 3.769], "face": "(100)", "cells_in_the_ending": 1, "outer_planes_before_relaxing": "VRh, Rh₂ at 1.9 Å", "on_the_relaxed_bare_face": "each element's outermost atom lies at a depth of 0.0 Å for Rh and 0.2 Å for V", "note": "The lattice lengths are the unstrained crystal's, and the bare levels the strained film's.", "bare_work_function_eV": 5.01}, "fit": "5 cells of VRh₃(100) on 4 of VB₂(10-12), with [02-1] along [5-4-1-3], in 71.4 Å² and 176 atoms; the film is strained by +0.4% and +0.2% in the plane and −0.2% along its normal", "values": {"work_of_separation_J_per_m2": 5.0, "shortest_distance_across_A": 2.12, "contact_potential_eV": 1.17}, "standard_errors": {}, "definitions": {"work_of_separation_J_per_m2": "The energy to part the interface into two relaxed slabs, with the film still strained.", "shortest_distance_across_A": "The shortest distance between an atom of the substrate and one of the film.", "contact_potential_eV": "The film's work function less the substrate's, on the bare faces that join."}, "search": ["the learned potential PET-MAD, with D3's dispersion, relaxed 32 placings of 4 pairs of endings, and has a work of separation of 5.65 J/m² for this one", "VB₂ ends, before relaxing and in one cell of its face, in V, B at 0.4 Å, B at 0.9 Å, V at 1.3 Å", "VRh₃ ends, before relaxing and in one cell of its face, in VRh, Rh₂ at 1.9 Å"], "other_endings": ["in the same DFT with VB₂ ending in B, B at 0.4 Å, V at 0.9 Å, B at 1.3 Å, which ranks 0.21 J/m² behind: contact potential −0.15 eV and work of separation 4.79 J/m², with a bare work function of 5.16 eV for VB₂ and Rh–B nearest across (its joined cell's furthest atom, of V, moved 1.08 Å)", "in the same DFT with VRh₃ ending in Rh₂, VRh at 1.9 Å, which ranks 0.33 J/m² behind: contact potential +0.85 eV and work of separation 4.67 J/m², with a bare work function of 4.69 eV for VRh₃ and Rh–B nearest across (its joined cell's furthest atom, of Rh, moved 0.29 Å)"], "bonding": "shortest distance across 2.12 Å (Rh–B, the film's atom first); contacts within 1.17 times their covalent radii and 0.7 Å of both atoms' shortest: Rh–B 11.2 per nm² at 2.12–2.54 Å, V–B 11.2 per nm² at 2.20–2.65 Å, Rh–V 12.6 per nm² at 2.25–2.82 Å, V–V 9.8 per nm² at 2.37–2.94 Å", "structure": {"cell_A": [[5.971, 5.982, 0.0], [-5.971, 5.982, 0.0], [0.0, 0.0, 38.4]], "symbols": "B B V B B V B B V B B V B B V B B V B B V B B V B B V B B V B B V B B V B B V B B V B B V B B V B B V B B V B B V B B V B B V B B V B B V B B V B B V B B V B B V B B V B B V B B V B B V B B V Rh Rh V Rh Rh Rh V Rh Rh Rh V Rh Rh Rh V Rh Rh Rh V Rh Rh Rh V Rh Rh Rh V Rh Rh Rh V Rh Rh Rh V Rh Rh Rh V Rh Rh Rh V Rh Rh Rh V Rh Rh Rh V Rh Rh Rh V Rh Rh Rh V Rh Rh Rh V Rh Rh Rh V Rh Rh Rh V Rh Rh Rh V Rh Rh Rh V Rh", "substrate_atoms": 96, "positions_from_the_learned_potential_A": [[0.0, 9.68, 7.1], [4.48, 4.52, 7.32], [-1.49, 8.39, 7.9], [-1.49, 6.06, 8.07], [-2.99, 6.79, 8.53], [0.0, 10.54, 9.14], [-0.0, 8.26, 9.54], [-1.49, 9.02, 9.97], [-1.49, 6.77, 10.39], [4.48, 4.54, 10.83], [2.99, 5.28, 11.25], [0.0, 9.01, 11.68], [-0.0, 6.76, 12.12], [-1.49, 7.5, 12.54], [4.48, 5.25, 12.97], [-1.49, 8.98, 13.42], [2.99, 3.73, 13.85], [0.0, 7.5, 14.27], [0.0, 11.2, 14.69], [-1.47, 5.98, 15.1], [-1.49, 9.72, 15.55], [-1.49, 7.47, 16.03], [-2.98, 8.18, 16.54], [-2.96, 5.98, 16.65], [2.99, 3.7, 7.1], [1.49, 4.52, 7.32], [1.49, 2.4, 7.9], [-4.48, 6.06, 8.07], [-0.0, 0.81, 8.53], [2.99, 4.55, 9.14], [-2.99, 8.26, 9.54], [1.49, 3.04, 9.97], [-4.48, 6.77, 10.39], [1.49, 4.54, 10.83], [-0.0, 5.28, 11.25], [2.99, 3.03, 11.68], [-2.99, 6.76, 12.11], [1.49, 1.52, 12.55], [1.49, 5.24, 12.97], [1.49, 3.0, 13.42], [0.0, 3.73, 13.85], [-2.98, 7.5, 14.26], [2.98, 5.22, 14.68], [-4.47, 5.99, 15.1], [1.51, 3.73, 15.57], [1.48, 1.52, 16.01], [-0.04, 2.29, 16.54], [-5.94, 6.0, 16.7], [-2.99, 3.7, 7.1], [-4.48, 4.52, 7.32], [1.49, 8.39, 7.9], [1.49, 6.06, 8.07], [-0.0, 6.79, 8.53], [-2.99, 4.55, 9.14], [2.99, 8.26, 9.54], [1.49, 9.02, 9.97], [1.49, 6.77, 10.39], [-4.48, 4.54, 10.83], [-0.0, 11.26, 11.25], [-2.99, 3.03, 11.68], [2.98, 6.76, 12.12], [1.49, 7.5, 12.55], [-4.48, 5.25, 12.96], [1.49, 8.98, 13.42], [0.0, 9.72, 13.85], [2.99, 7.5, 14.26], [-2.98, 5.22, 14.67], [1.49, 5.98, 15.12], [1.49, 9.71, 15.58], [1.48, 7.49, 15.99], [-0.08, 8.27, 16.54], [0.01, 5.98, 16.74], [0.0, 3.7, 7.1], [-1.49, 4.52, 7.32], [-1.49, 2.4, 7.9], [4.48, 6.06, 8.07], [2.99, 6.79, 8.53], [0.0, 4.55, 9.14], [-0.0, 2.27, 9.54], [-1.49, 3.04, 9.97], [4.48, 6.77, 10.39], [-1.49, 4.54, 10.83], [-2.99, 5.28, 11.25], [0.0, 3.03, 11.68], [-0.0, 0.78, 12.12], [-1.49, 1.52, 12.54], [-1.49, 5.24, 12.97], [-1.49, 3.0, 13.42], [-2.99, 3.73, 13.84], [0.0, 1.52, 14.26], [0.01, 5.21, 14.7], [4.48, 5.98, 15.12], [-1.53, 3.74, 15.53], [-1.5, 1.51, 16.03], [2.98, 8.23, 16.5], [3.0, 5.96, 16.68], [-3.33, 7.49, 31.3], [0.25, 0.31, 31.3], [0.86, 2.1, 29.62], [-3.93, 5.69, 29.53], [-3.33, 7.49, 27.65], [0.25, 0.31, 27.65], [0.85, 2.1, 25.82], [-3.93, 5.69, 25.82], [-3.33, 7.49, 23.94], [0.25, 0.31, 23.94], [0.83, 2.06, 22.09], [-3.92, 5.68, 22.04], [-3.3, 7.47, 20.21], [0.2, 0.37, 20.23], [1.37, 1.97, 18.18], [-4.13, 5.53, 18.5], [0.26, 6.29, 31.3], [-2.13, 5.1, 31.3], [-1.53, 6.89, 29.62], [-0.35, 4.5, 29.53], [0.25, 6.29, 27.65], [-2.14, 5.09, 27.65], [-1.54, 6.89, 25.82], [-0.35, 4.5, 25.82], [0.25, 6.29, 23.94], [-2.14, 5.09, 23.94], [-1.52, 6.89, 22.13], [-0.33, 4.55, 22.06], [0.16, 6.34, 20.12], [-2.11, 5.09, 20.16], [-1.54, 7.21, 18.3], [-0.22, 3.93, 18.0], [1.45, 9.88, 31.3], [-0.94, 8.69, 31.3], [-0.34, 10.48, 29.62], [0.85, 8.09, 29.53], [1.44, 9.88, 27.65], [-0.94, 8.68, 27.65], [-0.35, 10.48, 25.82], [0.85, 8.09, 25.82], [1.45, 9.88, 23.94], [-0.94, 8.68, 23.94], [-0.34, 10.51, 22.08], [0.8, 8.05, 22.07], [1.42, 9.79, 20.24], [-0.97, 8.72, 20.18], [-0.29, 10.05, 18.16], [1.36, 8.02, 18.07], [-0.94, 2.7, 31.3], [2.64, 7.49, 31.3], [-2.73, 3.3, 29.62], [4.43, 6.89, 29.53], [-0.94, 2.7, 27.65], [2.64, 7.49, 27.65], [-2.73, 3.3, 25.82], [4.43, 6.89, 25.82], [-0.94, 2.7, 23.94], [2.64, 7.49, 23.94], [-2.71, 3.32, 22.07], [4.43, 6.87, 22.11], [-0.96, 2.73, 20.34], [2.66, 7.5, 20.3], [-2.63, 3.57, 18.3], [4.47, 7.24, 18.27], [3.84, 5.09, 31.3], [1.45, 3.9, 31.3], [2.05, 5.69, 29.62], [3.24, 3.3, 29.53], [3.83, 5.09, 27.65], [1.44, 3.9, 27.65], [2.04, 5.69, 25.82], [3.24, 3.3, 25.82], [3.83, 5.09, 23.94], [1.45, 3.9, 23.94], [2.06, 5.68, 22.03], [3.24, 3.31, 22.05], [3.88, 5.13, 20.17], [1.43, 3.81, 20.19], [1.91, 5.62, 18.72], [3.23, 3.67, 18.05]], "relaxed_positions_A": [[0.0, 9.68, 7.1], [4.48, 4.52, 7.32], [-1.49, 8.39, 7.9], [-1.49, 6.06, 8.07], [-2.99, 6.79, 8.53], [0.0, 10.54, 9.14], [-0.0, 8.26, 9.54], [-1.49, 9.02, 9.97], [-1.49, 6.77, 10.39], [4.48, 4.54, 10.83], [2.99, 5.28, 11.25], [0.0, 9.01, 11.68], [0.0, 6.76, 12.13], [-1.49, 7.51, 12.55], [4.48, 5.25, 12.98], [-1.49, 8.99, 13.43], [2.99, 3.74, 13.87], [0.0, 7.5, 14.27], [0.0, 11.21, 14.71], [-1.48, 5.98, 15.13], [-1.49, 9.72, 15.59], [-1.5, 7.49, 16.06], [-2.99, 8.21, 16.57], [-2.95, 6.01, 16.69], [2.99, 3.7, 7.1], [1.49, 4.52, 7.32], [1.49, 2.4, 7.9], [-4.48, 6.06, 8.07], [-0.0, 0.81, 8.53], [2.99, 4.55, 9.14], [-2.99, 8.26, 9.54], [1.49, 3.04, 9.97], [-4.48, 6.77, 10.39], [1.49, 4.54, 10.83], [-0.0, 5.28, 11.25], [2.99, 3.03, 11.68], [-2.98, 6.77, 12.12], [1.49, 1.52, 12.55], [1.49, 5.25, 12.98], [1.49, 3.01, 13.43], [-0.0, 3.74, 13.86], [-2.98, 7.5, 14.27], [2.98, 5.23, 14.71], [-4.47, 6.0, 15.12], [1.5, 3.73, 15.57], [1.48, 1.53, 16.04], [-0.04, 2.31, 16.58], [-5.94, 6.01, 16.71], [-2.99, 3.7, 7.1], [-4.48, 4.52, 7.32], [1.49, 8.39, 7.9], [1.49, 6.06, 8.07], [-0.0, 6.79, 8.53], [-2.99, 4.55, 9.14], [2.99, 8.26, 9.54], [1.49, 9.02, 9.97], [1.49, 6.77, 10.39], [-4.48, 4.54, 10.83], [-0.0, 11.26, 11.25], [-2.99, 3.03, 11.68], [2.98, 6.76, 12.13], [1.49, 7.51, 12.55], [-4.48, 5.26, 12.98], [1.49, 8.99, 13.43], [0.0, 9.72, 13.87], [2.98, 7.51, 14.28], [-2.99, 5.22, 14.7], [1.49, 5.98, 15.15], [1.48, 9.71, 15.58], [1.48, 7.5, 16.03], [-0.07, 8.28, 16.53], [-0.01, 6.0, 16.75], [0.0, 3.7, 7.1], [-1.49, 4.52, 7.32], [-1.49, 2.4, 7.9], [4.48, 6.06, 8.07], [2.99, 6.79, 8.53], [0.0, 4.55, 9.14], [-0.0, 2.27, 9.54], [-1.49, 3.04, 9.97], [4.48, 6.77, 10.39], [-1.49, 4.54, 10.83], [-2.99, 5.28, 11.25], [0.0, 3.03, 11.68], [-0.0, 0.78, 12.12], [-1.5, 1.52, 12.55], [-1.49, 5.25, 12.98], [-1.49, 3.0, 13.43], [-3.0, 3.74, 13.86], [0.0, 1.52, 14.27], [0.01, 5.22, 14.72], [4.48, 5.98, 15.15], [-1.52, 3.73, 15.54], [-1.51, 1.51, 16.06], [2.97, 8.23, 16.54], [2.98, 5.97, 16.71], [-3.32, 7.49, 31.37], [0.26, 0.32, 31.37], [0.86, 2.11, 29.69], [-3.93, 5.7, 29.6], [-3.33, 7.49, 27.72], [0.25, 0.32, 27.72], [0.85, 2.11, 25.89], [-3.92, 5.7, 25.89], [-3.33, 7.5, 24.01], [0.26, 0.32, 24.01], [0.84, 2.06, 22.15], [-3.91, 5.68, 22.1], [-3.31, 7.48, 20.28], [0.21, 0.36, 20.31], [1.38, 1.97, 18.22], [-4.17, 5.52, 18.52], [0.26, 6.3, 31.37], [-2.13, 5.1, 31.37], [-1.53, 6.9, 29.69], [-0.34, 4.5, 29.6], [0.25, 6.3, 27.72], [-2.13, 5.1, 27.72], [-1.54, 6.9, 25.89], [-0.34, 4.5, 25.89], [0.26, 6.3, 24.01], [-2.13, 5.1, 24.01], [-1.52, 6.91, 22.22], [-0.33, 4.57, 22.12], [0.17, 6.35, 20.18], [-2.09, 5.1, 20.19], [-1.56, 7.15, 18.4], [-0.26, 3.95, 18.06], [1.45, 9.89, 31.37], [-0.94, 8.69, 31.37], [-0.34, 10.49, 29.69], [0.85, 8.09, 29.6], [1.45, 9.89, 27.72], [-0.94, 8.69, 27.72], [-0.34, 10.49, 25.89], [0.85, 8.09, 25.89], [1.45, 9.89, 24.01], [-0.94, 8.69, 24.01], [-0.34, 10.51, 22.16], [0.81, 8.05, 22.13], [1.45, 9.8, 20.31], [-0.96, 8.72, 20.26], [-0.27, 10.09, 18.24], [1.28, 8.03, 18.14], [-0.94, 2.71, 31.37], [2.65, 7.5, 31.37], [-2.72, 3.31, 29.69], [4.43, 6.9, 29.6], [-0.94, 2.71, 27.72], [2.64, 7.49, 27.72], [-2.73, 3.31, 25.89], [4.44, 6.9, 25.89], [-0.94, 2.71, 24.01], [2.64, 7.5, 24.01], [-2.71, 3.31, 22.16], [4.43, 6.88, 22.17], [-0.96, 2.72, 20.41], [2.67, 7.51, 20.32], [-2.65, 3.54, 18.42], [4.49, 7.25, 18.32], [3.84, 5.1, 31.37], [1.45, 3.91, 31.37], [2.05, 5.7, 29.69], [3.24, 3.31, 29.6], [3.84, 5.1, 27.72], [1.45, 3.9, 27.72], [2.05, 5.7, 25.89], [3.24, 3.31, 25.89], [3.84, 5.1, 24.01], [1.45, 3.91, 24.01], [2.07, 5.69, 22.14], [3.25, 3.32, 22.11], [3.89, 5.13, 20.2], [1.44, 3.81, 20.24], [1.89, 5.61, 18.79], [3.22, 3.7, 18.1]], "largest_force_eV_per_A": 0.035}, "run_times": ["structure search with the learned potential PET-MAD and D3 (176 atoms): 370 s on 16 vCPUs (AMD EPYC).", "r²SCAN+rVV10 relaxation of a slab in our DFT code, 7 runs (80 to 176 atoms): 40 to 397 s each on 16 vCPUs (AMD EPYC).", "r²SCAN+rVV10 single point of a slab in our DFT code, 7 runs (80 to 176 atoms): 22 to 419 s each on 16 vCPUs (AMD EPYC, Intel Xeon)."]}